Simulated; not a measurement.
{"material": "amorphous SiO₂/largely crystalline HfO₂ with an oxide layer of Be, at 3.6×10¹⁴ cations/cm²", "family": "thinner and thicker dipole layers between amorphous silica and largely crystalline hafnia", "design": {"dopant": "Be", "codopant": null, "share": 50, "cations": 4}, "added_cations_1e14_per_cm2": {"Be": 3.63}, "method": "Learned potentials made this structure. NEP89 quenched the two films, and PET-MAD relaxed them, and then, with every mass set to 25 u, melted the middle of the stack at 5000 K, held it at 3200 K for 4.5 ps, cooled it to 1400 K in 9 ps and then to 100 K, and relaxed it. r²SCAN at 500 eV (PAW, Γ point, dipole correction) then relaxed it for up to 12 steps, towards 0.12 eV/Å. Atoms tagged 0 stayed where the potentials put them, and those tagged 2 moved as one body. The undoped stacks' and crystalline oxides' values were calculated beforehand in the DFT code, with the same PAW files. A threshold shift is the vacuum step of a blank, which is the same stack with a layer of HfO₂, less this stack's. The blank's layer has as many cations as this one. What HSE06 adds to the blank is taken from a blank with eight. No cell was tested for whether bonds still join the silica to the hafnia.", "check_against_measurements": "At this dose the method failed its check. With La, Al and Y, mean shifts from the blank were 0.165 V off, where predicting no shift gives 0.166, though the three came out in the measured order. From the stack with no layer, which wasn't the check's zero, they were 0.05 V off. The measured values were interpolated or scaled from other doses, and the other elements and quantities are unchecked at this one. No measured shift was compared for Be.", "limits": "There is no silicon channel, gate metal or fixed charge, and the layer was put at the interface by hand. The potentials have no explicit long-range electrostatics. PET-MAD's energies favour large dipoles more than r²SCAN's do, so it probably exaggerates differences between layers. The slab's free faces can set its gap. The melt's height is fixed by an assumed volume for each oxide, which the added thickness mostly repeats.", "note": "This is one small glass. Its step scatters from glass to glass by 0.6 to 1.2 V, depending on the layer, so only the mean of many is a prediction. A state's shares are as the DFT code divides it among the atoms, and another division would give other shares.", "zero_of_the_shifts": "The blank only adds HfO₂ to HfO₂, which should shift nothing, yet its vacuum step lies 0.21 ± 0.05 V from that of the stack with no layer, for an unknown cause. So the zero of these shifts is unsure by about that much, and those from the blank were mostly more negative than the measured ones.", "threshold_shift_of_all_cells_V": {"mean": 0.007, "standard_error": 0.064, "cells": 128, "mean_from_the_stack_with_no_layer": 0.22}, "r2SCAN": {"vacuum_step_hafnia_less_silica_eV": -1.091, "slab_gap_eV": 3.763, "highest_filled_state_shares": {"O": 0.94, "Si": 0.0, "Hf": 0.06, "Be": 0.0}, "lowest_empty_state_shares": {"O": 0.41, "Si": 0.0, "Hf": 0.59, "Be": 0.0}, "threshold_shift_V": -0.577, "largest_force_left_eV_per_angstrom": 0.271, "dopants": {"Be": {"effective_coordination_number": 2.89, "oxygen_bond_angstrom": 1.567, "share_of_its_oxygens_on_Si": 0.38, "share_of_its_oxygens_on_Hf": 0.69}}, "Si_O_Si_bridges": 44, "oxygens_on_one_Si": 8, "O_O_bonds": 0}, "structure_from_the_learned_potentials": {"cell_angstrom": [10.5, 10.5, 27.0], "elements": "O O O Si O O Si O O Si Si Si O O Si Si O Si O Si O Si Si Si O O Si O Si O O O Si Si O O Si O O Si O O Si O O O O O O O O O O Si O Si Si O O Si O O O O O O O O Si O O O O O O O Hf Hf Hf Hf Hf Hf O Hf O Hf O O O O Hf O Hf O O O Hf O O Hf O O O O O O Hf Hf O O O O Hf Hf O O O O O O O O O O Hf O O O O O Hf Hf Hf Hf O Hf O Hf O O O O O Hf O O O Be Be Be O Be", "tags": "10010000100000111011110111110010001010000100001011110011000110000111010121122221211111121222112222112211111121212121211121222121221122221212122111111111", "positions_angstrom": [[1.265, 10.403, 12.883], [1.394, 6.51, 7.588], [8.62, 4.161, 5.331], [0.412, 6.484, 11.269], [8.257, 10.079, 8.87], [5.277, 7.773, 5.802], [3.845, 8.242, 6.37], [9.301, 0.424, 6.769], [4.807, 8.285, 10.362], [4.896, 7.31, 9.081], [1.675, 0.043, 8.956], [8.517, 4.153, 8.459], [9.757, 8.275, 7.502], [2.667, 0.768, 7.919], [8.441, 10.13, 10.523], [8.168, 2.078, 12.401], [4.122, 4.207, 11.603], [6.628, 7.547, 6.656], [4.77, 5.801, 9.702], [2.647, 0.249, 12.008], [4.123, 1.937, 10.04], [7.185, 8.848, 12.895], [4.367, 3.67, 6.373], [4.381, 8.165, 11.925], [9.93, 9.709, 11.084], [9.442, 6.02, 11.828], [8.297, 4.971, 11.343], [0.864, 7.781, 12.151], [2.022, 5.938, 6.205], [6.277, 7.185, 8.223], [7.522, 9.018, 11.305], [3.202, 4.806, 6.239], [3.911, 0.792, 6.909], [8.727, 9.536, 7.42], [6.118, 3.349, 9.917], [3.847, 7.892, 7.974], [0.186, 9.223, 12.447], [3.892, 2.138, 5.951], [4.679, 3.568, 7.963], [0.535, 7.675, 8.309], [0.061, 2.708, 6.499], [8.67, 3.53, 11.881], [7.195, 4.681, 6.001], [7.486, 8.92, 6.588], [1.434, 8.998, 8.552], [0.747, 5.16, 5.489], [1.113, 10.213, 16.166], [3.81, 9.864, 6.128], [0.201, 6.982, 9.748], [8.078, 1.1, 11.077], [5.722, 7.995, 12.858], [3.189, 1.679, 12.408], [7.202, 4.192, 7.539], [10.064, 4.243, 6.15], [6.683, 5.331, 11.57], [3.003, 5.299, 12.38], [5.148, 2.332, 8.891], [7.341, 6.294, 5.94], [0.371, 0.977, 8.755], [5.478, 4.678, 10.637], [2.158, 0.05, 10.481], [2.702, 7.331, 5.616], [9.688, 4.899, 7.602], [8.979, 2.593, 8.575], [5.714, 4.137, 5.523], [1.587, 5.362, 11.537], [2.89, 4.918, 13.937], [8.398, 5.033, 9.751], [9.943, 1.676, 7.624], [3.626, 6.78, 12.21], [5.21, 1.019, 7.905], [3.64, 9.507, 12.356], [9.781, 0.845, 21.669], [9.587, 5.018, 17.991], [1.627, 2.064, 14.654], [1.032, 3.238, 19.653], [2.784, 4.656, 20.135], [1.032, 1.993, 21.241], [8.037, 7.238, 21.244], [1.194, 1.131, 17.66], [6.284, 4.657, 20.134], [0.1, 0.793, 14.721], [5.064, 2.769, 15.601], [8.034, 6.597, 17.823], [10.15, 5.395, 14.571], [2.771, 6.292, 15.82], [6.749, 4.616, 17.989], [8.043, 8.487, 19.662], [6.834, 2.233, 13.272], [1.033, 5.766, 19.854], [9.784, 9.902, 20.147], [1.035, 8.488, 19.661], [1.153, 8.538, 17.428], [8.76, 0.266, 15.843], [9.787, 8.534, 21.624], [2.783, 8.536, 21.617], [8.033, 1.991, 21.239], [2.781, 3.288, 21.61], [5.781, 9.857, 18.045], [7.092, 1.24, 15.041], [9.782, 3.287, 21.615], [4.532, 0.518, 19.85], [10.12, 10.095, 18.1], [7.833, 7.511, 13.656], [6.187, 7.137, 17.62], [2.696, 7.213, 17.717], [4.613, 8.265, 17.492], [2.937, 3.257, 15.512], [4.535, 5.77, 19.846], [1.526, 4.49, 16.277], [6.28, 3.287, 21.605], [2.71, 9.876, 18.047], [2.781, 9.904, 20.143], [6.097, 4.471, 15.948], [2.788, 6.093, 21.663], [4.072, 7.777, 15.639], [8.035, 0.514, 19.855], [9.231, 8.135, 16.883], [9.316, 1.575, 13.439], [10.454, 2.206, 16.606], [2.782, 0.848, 21.666], [8.19, 5.936, 15.988], [1.031, 0.516, 19.856], [4.53, 3.244, 19.651], [6.282, 9.905, 20.143], [2.966, 2.0, 17.22], [6.284, 6.094, 21.662], [4.109, 4.942, 16.454], [8.039, 3.238, 19.653], [8.035, 5.767, 19.851], [9.518, 7.187, 14.928], [4.954, 1.135, 17.359], [4.531, 1.993, 21.235], [4.536, 7.24, 21.241], [9.784, 6.092, 21.667], [9.784, 4.653, 20.139], [5.967, 5.534, 14.361], [1.035, 7.239, 21.246], [5.498, 0.286, 15.709], [6.286, 8.536, 21.615], [0.977, 7.421, 15.74], [4.534, 8.492, 19.659], [6.28, 0.847, 21.663], [9.836, 4.199, 16.15], [7.183, 10.172, 13.698], [9.936, 9.112, 13.871], [7.944, 3.25, 15.867], [7.419, 3.17, 18.129], [3.842, 2.531, 11.378], [6.438, 6.708, 13.655], [6.612, 1.96, 17.765], [9.121, 9.765, 16.925]]}, "structure_after_r2SCAN": {"cell_angstrom": [10.5, 10.5, 27.0], "elements": "O O O Si O O Si O O Si Si Si O O Si Si O Si O Si O Si Si Si O O Si O Si O O O Si Si O O Si O O Si O O Si O O O O O O O O O O Si O Si Si O O Si O O O O O O O O Si O O O O O O O Hf Hf Hf Hf Hf Hf O Hf O Hf O O O O Hf O Hf O O O Hf O O Hf O O O O O O Hf Hf O O O O Hf Hf O O O O O O O O O O Hf O O O O O Hf Hf Hf Hf O Hf O Hf O O O O O Hf O O O Be Be Be O Be", "tags": "10010000100000111011110111110010001010000100001011110011000110000111010121122221211111121222112222112211111121212121211121222121221122221212122111111111", "positions_angstrom": [[1.148, 10.316, 12.832], [1.394, 6.51, 7.588], [8.62, 4.161, 5.331], [0.328, 6.437, 11.203], [8.257, 10.079, 8.87], [5.277, 7.773, 5.802], [3.845, 8.242, 6.37], [9.301, 0.424, 6.769], [4.709, 8.292, 10.339], [4.896, 7.31, 9.081], [1.675, 0.043, 8.956], [8.517, 4.153, 8.459], [9.757, 8.275, 7.502], [2.667, 0.768, 7.919], [8.349, 10.102, 10.511], [8.002, 2.029, 12.368], [4.049, 4.169, 11.508], [6.628, 7.547, 6.656], [4.727, 5.797, 9.665], [2.55, 0.212, 12.03], [4.154, 1.896, 10.051], [7.026, 8.748, 12.821], [4.367, 3.67, 6.373], [4.228, 8.119, 11.88], [9.853, 9.69, 11.014], [9.368, 6.002, 11.81], [8.207, 4.965, 11.328], [0.798, 7.725, 12.081], [2.022, 5.938, 6.205], [6.277, 7.185, 8.223], [7.436, 8.964, 11.255], [3.202, 4.806, 6.239], [3.911, 0.792, 6.909], [8.727, 9.536, 7.42], [6.111, 3.361, 9.902], [3.847, 7.892, 7.974], [0.078, 9.152, 12.364], [3.892, 2.138, 5.951], [4.679, 3.568, 7.963], [0.535, 7.675, 8.309], [0.061, 2.708, 6.499], [8.461, 3.509, 11.868], [7.195, 4.681, 6.001], [7.486, 8.92, 6.588], [1.434, 8.998, 8.552], [0.747, 5.16, 5.489], [0.954, 10.03, 15.936], [3.81, 9.864, 6.128], [0.118, 6.961, 9.701], [7.901, 1.06, 11.038], [5.58, 7.881, 12.748], [3.114, 1.648, 12.409], [7.202, 4.192, 7.539], [10.064, 4.243, 6.15], [6.601, 5.387, 11.526], [2.885, 5.226, 12.232], [5.148, 2.332, 8.891], [7.341, 6.294, 5.94], [0.371, 0.977, 8.755], [5.42, 4.67, 10.596], [2.134, 0.055, 10.48], [2.702, 7.331, 5.616], [9.688, 4.899, 7.602], [8.979, 2.593, 8.575], [5.714, 4.137, 5.523], [1.477, 5.281, 11.384], [2.708, 4.772, 13.751], [8.369, 5.034, 9.744], [9.943, 1.676, 7.624], [3.458, 6.726, 12.086], [5.21, 1.019, 7.905], [3.527, 9.457, 12.37], [9.601, 0.523, 21.363], [9.436, 4.828, 17.723], [1.402, 1.907, 14.519], [0.852, 2.916, 19.347], [2.604, 4.334, 19.828], [0.852, 1.671, 20.935], [7.858, 6.916, 20.938], [1.022, 0.932, 17.46], [6.104, 4.335, 19.827], [-0.153, 0.646, 14.609], [4.904, 2.627, 15.302], [7.817, 6.346, 17.562], [9.991, 5.155, 14.344], [2.549, 6.074, 15.572], [6.536, 4.37, 17.729], [7.863, 8.165, 19.355], [6.697, 2.149, 13.285], [0.853, 5.444, 19.548], [9.604, 9.58, 19.841], [0.855, 8.166, 19.354], [0.961, 8.347, 17.127], [8.476, 0.096, 15.706], [9.608, 8.212, 21.317], [2.603, 8.214, 21.311], [7.853, 1.669, 20.933], [2.601, 2.966, 21.303], [5.655, 9.565, 17.787], [6.712, 1.072, 15.046], [9.602, 2.965, 21.308], [4.352, 0.196, 19.544], [9.934, 9.82, 17.818], [7.665, 7.368, 13.497], [5.968, 6.85, 17.219], [2.53, 7.041, 17.421], [4.435, 8.05, 17.126], [2.786, 3.034, 15.295], [4.355, 5.448, 19.54], [1.359, 4.278, 16.082], [6.101, 2.965, 21.299], [2.578, 9.681, 17.762], [2.601, 9.582, 19.837], [5.85, 4.368, 15.712], [2.608, 5.771, 21.356], [3.863, 7.535, 15.299], [7.855, 0.192, 19.548], [8.992, 7.901, 16.604], [9.223, 1.518, 13.282], [10.24, 1.974, 16.434], [2.603, 0.526, 21.359], [8.011, 5.68, 15.724], [0.851, 0.194, 19.55], [4.35, 2.922, 19.344], [6.103, 9.583, 19.836], [2.763, 1.834, 17.033], [6.105, 5.772, 21.355], [3.905, 4.741, 16.247], [7.859, 2.916, 19.346], [7.856, 5.445, 19.544], [9.331, 6.947, 14.694], [4.648, 0.849, 17.304], [4.352, 1.672, 20.929], [4.356, 6.918, 20.934], [9.604, 5.77, 21.36], [9.605, 4.331, 19.832], [5.732, 5.386, 14.097], [0.855, 6.917, 20.939], [5.02, 0.077, 15.58], [6.106, 8.214, 21.308], [0.778, 7.226, 15.469], [4.354, 8.17, 19.352], [6.101, 0.525, 21.357], [9.707, 3.979, 15.936], [6.897, 10.05, 13.65], [9.727, 9.013, 13.719], [7.753, 3.024, 15.937], [7.28, 2.905, 17.552], [3.809, 2.475, 11.373], [6.285, 6.529, 13.386], [6.363, 1.657, 17.407], [8.865, 9.526, 16.699]]}, "run_times": ["melt and quench of 2 cells with the learned potential PET-MAD, 64 runs (152 atoms): 2,042 to 4,110 s each on 4 vCPUs (AMD EPYC, Intel Xeon).", "r²SCAN relaxation, 128 runs (152 atoms): 95 to 919 s each on 16 vCPUs (AMD EPYC, Intel Xeon).", "HSE06 single point, 4 runs (152 atoms): 384 to 696 s each on 16 vCPUs (AMD EPYC, Intel Xeon)."]}